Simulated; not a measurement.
{"formula": "Hf3ZrRh2", "space_group": "P4mm", "property": "optical response and colour of a metal", "method": {"name": "r²SCAN", "program": "dft", "known_error": "In our tests on 21 metals, its reflectance near 633 nm missed the measured one by 4 percentage points in the median, but by 19 to 28 in copper, TiN and AuAl₂, and in an earlier test by 38 in VN."}, "notes": ["The spectrum is that of independent particles, without local fields or spin–orbit coupling. The free electrons' damping isn't calculated, but taken as 0.1 eV. The transitions between bands are smeared by 0.1 eV, and their lifetimes, which would smooth peaks and dips, are left out.", "A reflectance is a flat surface's at normal incidence, and the colour is that of its mirror reflection in daylight. They and ε are means over polarisations. The film is free-standing and has that mean ε, and the sunlight is AM1.5G. The sphere is far smaller than the wavelength, and a value for a range is a mean over photon energy. The dip is the lowest clear local minimum from 390 to 750 nm, and its place is only rough.", "The lowest plasmon is taken as the first energy at which ε₁ rises through zero with an ε₂ under 2, or under 5 if that zero is sharp. The strongest peak of energy loss can lie far higher. Over 8 eV ε₁ often grazes zero, so the plasmon can be many eV wide, and another zero could have counted. Its energy hasn't been tested against measurement."], "values": {"unscreened_plasma_energy_of_free_electrons_eV": 4.13, "least_unscreened_plasma_energy_over_polarisations_eV": 3.54, "polarisation_of_plasmon_and_onset": "across c", "lowest_plasmon_eV": 13.46, "interband_onset_eV": null, "reflectance_percent": {"450 nm": 51, "550 nm": 59, "633 nm": 54, "650 nm": 53}, "permittivity_at_633_nm": {"ε1": 6.3, "ε2": 25}, "dip_in_reflectance": {"wavelength_nm": 720, "reflectance_percent": 52}, "interband_ε2": {"0.5 eV": 71, "0.75 eV": 44, "1 eV": 27, "1.25 eV": 21, "1.5 eV": 23, "2 eV": 25, "3 eV": 16, "5 eV": 9.1}, "colour_CIELAB": {"L*": 80, "a*": -5, "b*": 6, "C*": 7}, "sunlight_absorbed_by_an_opaque_piece_percent": 42, "daylight_through_a_10_nm_film_percent": 17, "width_of_hyperbolic_range_eV": 0.0, "absorption_of_a_small_sphere_in_water_um2_per_um3": {"400 to 700 nm": 13, "700 to 1350 nm": 5.6}, "mean_interband_ε2_from_800_to_2500_nm": 33}, "structure": {"cell": {"a": 3.26, "c": 10.583}, "sites": [["Hf", "1a", 0, 0, 0], ["Hf", "1a", 0, 0, 0.3084], ["Hf", "1b", 0.5, 0.5, 0.4967], ["Zr", "1b", 0.5, 0.5, 0.8088], ["Rh", "1a", 0, 0, 0.6494], ["Rh", "1b", 0.5, 0.5, 0.1528]], "relaxed_in": "r²SCAN", "starting_structure": "a calculated one from the Open Quantum Materials Database"}, "ground_state": {"method": "r²SCAN", "program": "dft", "energy_above_hull_meV_per_atom": 10, "magnetic_order": "none"}, "notes_on_the_results": {"notes": ["The free electrons' plasma energy is 4.13 eV (4.4 across c and 3.5 along c). The plasmon is given for light polarised across c, where the crystal conducts best. That polarisation's ε₁ first rises through zero at 1.34 eV, but with an ε₂ of 20 that is too damped to count as a plasmon. The lowest zero that is sharp, or has little loss, is the plasmon at 13.46 eV.", "Up to 8 eV, the mean ε₂ of the transitions between bands has a local peak of 27 at 2.1 eV. For light polarised across c, the ε₂ of the transitions between bands is already over 1 at 0.3 eV, the lowest energy that is looked at, so no onset is given. A clear window, in which it stays under 1 just above the plasmon, is looked for only where the plasmon lies under 5 eV.", "The absorption of a small sphere of it in water has no strong, clear peak between 0.5 and 5 eV, but rises to 59 μm² per μm³ by 5 eV. The sphere's plasmon needs ε₁ near −3.5 and a small ε₂.", "From 3.41 eV to 4.59 eV, ε₁ is negative for one polarisation and positive for another, and that is the widest of several such stretches. But to count as hyperbolic it has to be larger in size than ε₂ in both, and no such range is 0.05 eV wide. Within that stretch it comes nearest at 3.74 eV, where ε is −1.5 + 13i across c and 1.3 + 11i along c."]}, "run_times": {"this_property": ["r²SCAN single point with independent-particle optics (6 atoms, 512 k-points, 128-point k-mesh for the optics, 129 bands, k·p interpolation between the k-points): 83 s on 4 vCPUs (AMD EPYC)."]}}